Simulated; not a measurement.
{"series": "On fluorinated bixbyite In₂O₃(111), with 3.4 F per nm², one In atom takes one CH₃ after another", "what_changes": "their number", "about": "These values are gathered from the members' own records, and the series may have further members that aren't given here. A pair of members is compared in the methods that have both. The methods disagree on it if two put it in opposite orders, each by more than any stated margin, and it's otherwise too close to tell if one is within that margin. Signs are counted likewise. A percentage is null where the mean size is within the margin. Agreement between methods doesn't show that they're right.", "quantities": [{"quantity": "the energy to take up the last ligand from its acid, in eV", "methods_and_checks": ["A model of a step in thermal atomic layer etching. Materials and reagents are varied systematically, so this pair needn't be a known or workable etch. Each value is the energy of its equation's right side less the left, so a large positive one is a very unfavourable step. What isn't in square brackets is a gas. Each gas is the one written molecule, though some would condense or form dimers, as those of Al and Ga do strongly. Plane-wave PAW DFT, with no zero-point terms. Learned potentials proposed the structures, r²SCAN+rVV10 converged them, and any other method is a single point on those. RPBE has no dispersion term, so can put a state that dispersion binds, as it does a large adsorbed molecule, far too high. This sort missed our check against the temperatures at which chlorosilanes and TiCl₄ begin to etch fluoride powders, which tests only an order. Over 17 cases, the energy of an atom's whole removal from one flat face in r²SCAN+rVV10 put 28 of 38 like pairs (74%) in the measured order, where the mark was 75% and chance gives 50%. Those cases rest on seven slabs, and no other ligand or sort of surface was tested. With two or more ligands on the atom, one search alone can miss a far lower form. "], "members": [{"member": "1", "note": "[surface] + CH₄ → [In with 1 CH₃] + HF. By a learned potential, the surface with 1 CH₃ on its In atom and 1 F fewer is metastable by about 0.6 eV.", "r²SCAN+rVV10": 2.09, "HSE06-D3(BJ)": 1.85, "rev-vdW-DF2": 1.9, "RPBE": 2.03, "ωB97M-V": 1.98}, {"member": "2", "note": "[In with 1 CH₃] + CH₄ → [In with 2 CH₃] + HF. With 2 CH₃, the In atom has moved 6.3 Å from its site, and is already partly removed. By a learned potential, the surface with 2 CH₃ on its In atom and 2 F fewer is metastable by about 3.6 eV.", "r²SCAN+rVV10": 3.39, "HSE06-D3(BJ)": 2.92, "rev-vdW-DF2": 2.79, "RPBE": 2.08, "ωB97M-V": 3.36}, {"member": "3", "note": "[In with 2 CH₃] + CH₄ → [In with 3 CH₃] + HF. With 2 CH₃, the In atom has moved 6.3 Å from its site, and is already partly removed. With 3 CH₃, the In atom has moved 6.3 Å from its site, and is already partly removed. By a learned potential, the surface with 2 CH₃ on its In atom and 2 F fewer is metastable by about 3.6 eV.", "r²SCAN+rVV10": 2.29, "HSE06-D3(BJ)": 2.08, "rev-vdW-DF2": 2.22, "ωB97M-V": 2.17}]}, {"quantity": "the energy for the atom to leave with its ligands, in eV", "methods_and_checks": ["A model of a step in thermal atomic layer etching. Materials and reagents are varied systematically, so this pair needn't be a known or workable etch. Each value is the energy of its equation's right side less the left, so a large positive one is a very unfavourable step. What isn't in square brackets is a gas. Each gas is the one written molecule, though some would condense or form dimers, as those of Al and Ga do strongly. Plane-wave PAW DFT, with no zero-point terms. Learned potentials proposed the structures, r²SCAN+rVV10 converged them, and any other method is a single point on those. RPBE has no dispersion term, so can put a state that dispersion binds, as it does a large adsorbed molecule, far too high. This sort missed our check against the temperatures at which chlorosilanes and TiCl₄ begin to etch fluoride powders, which tests only an order. Over 17 cases, the energy of an atom's whole removal from one flat face in r²SCAN+rVV10 put 28 of 38 like pairs (74%) in the measured order, where the mark was 75% and chance gives 50%. Those cases rest on seven slabs, and no other ligand or sort of surface was tested. With two or more ligands on the atom, one search alone can miss a far lower form. "], "members": [{"member": "1", "note": "[In with 1 CH₃] → [vacancy] + InF₂(CH₃). By a learned potential, the surface with 1 CH₃ on its In atom and 1 F fewer is metastable by about 0.6 eV.", "r²SCAN+rVV10": 4.99, "HSE06-D3(BJ)": 4.61, "rev-vdW-DF2": 3.98, "RPBE": 2.24, "ωB97M-V": 5.04}, {"member": "2", "note": "[In with 2 CH₃] → [vacancy] + InF(CH₃)₂. With 2 CH₃, the In atom has moved 6.3 Å from its site, and is already partly removed. By a learned potential, the surface with 2 CH₃ on its In atom and 2 F fewer is metastable by about 3.6 eV.", "r²SCAN+rVV10": 2.53, "HSE06-D3(BJ)": 2.49, "rev-vdW-DF2": 2.06, "RPBE": 1.07, "ωB97M-V": 2.53}, {"member": "3", "note": "[In with 3 CH₃] → [vacancy] + In(CH₃)₃. With 3 CH₃, the In atom has moved 6.3 Å from its site, and is already partly removed. By a learned potential, the surface with 3 CH₃ on its In atom and 3 F fewer is metastable by about 3.5 eV.", "r²SCAN+rVV10": 1.62, "HSE06-D3(BJ)": 1.61, "RPBE": 0.01, "ωB97M-V": 1.61}]}, {"quantity": "the energy of the whole removal from this site, in eV", "methods_and_checks": ["A model of a step in thermal atomic layer etching. Materials and reagents are varied systematically, so this pair needn't be a known or workable etch. Each value is the energy of its equation's right side less the left, so a large positive one is a very unfavourable step. What isn't in square brackets is a gas. Each gas is the one written molecule, though some would condense or form dimers, as those of Al and Ga do strongly. Plane-wave PAW DFT, with no zero-point terms. Learned potentials proposed the structures, r²SCAN+rVV10 converged them, and any other method is a single point on those. RPBE has no dispersion term, so can put a state that dispersion binds, as it does a large adsorbed molecule, far too high. This sort missed our check against the temperatures at which chlorosilanes and TiCl₄ begin to etch fluoride powders, which tests only an order. Over 17 cases, the energy of an atom's whole removal from one flat face in r²SCAN+rVV10 put 28 of 38 like pairs (74%) in the measured order, where the mark was 75% and chance gives 50%. Those cases rest on seven slabs, and no other ligand or sort of surface was tested. With two or more ligands on the atom, one search alone can miss a far lower form. "], "members": [{"member": "1", "note": "[surface] + CH₄ → [vacancy] + InF₂(CH₃) + HF.", "r²SCAN+rVV10": 7.07, "HSE06-D3(BJ)": 6.46, "rev-vdW-DF2": 5.87, "RPBE": 4.27, "ωB97M-V": 7.02}, {"member": "2", "note": "[surface] + 2 CH₄ → [vacancy] + InF(CH₃)₂ + 2 HF.", "r²SCAN+rVV10": 8.01, "HSE06-D3(BJ)": 7.26, "rev-vdW-DF2": 6.75, "RPBE": 5.18, "ωB97M-V": 7.87}, {"member": "3", "note": "[surface] + 3 CH₄ → [vacancy] + In(CH₃)₃ + 3 HF.", "r²SCAN+rVV10": 9.39, "HSE06-D3(BJ)": 8.47, "rev-vdW-DF2": 8.08, "RPBE": 6.51, "ωB97M-V": 9.13}], "agreement": {"margin": 0.03, "all methods but RPBE": {"on_each_member's_sign": {"agree": 3, "disagree": 0}, "on_each_pair's_order": {"agree": 3, "disagree": 0}}, "all methods": {"on_each_member's_sign": {"agree": 3, "disagree": 0}, "on_each_pair's_order": {"agree": 3, "disagree": 0}}, "HSE06-D3(BJ) against r²SCAN+rVV10": {"on_each_member's_sign": {"agree": 3, "disagree": 0}, "on_each_pair's_order": {"agree": 3, "disagree": 0}, "mean_difference": -0.76, "mean_absolute_difference_as_percent_of_the_mean_size": 9.3, "mean_absolute_difference_in_changes_between_members_as_percent_of_their_mean_size": 13.4}, "rev-vdW-DF2 against r²SCAN+rVV10": {"on_each_member's_sign": {"agree": 3, "disagree": 0}, "on_each_pair's_order": {"agree": 3, "disagree": 0}, "mean_difference": -1.26, "mean_absolute_difference_as_percent_of_the_mean_size": 15.4, "mean_absolute_difference_in_changes_between_members_as_percent_of_their_mean_size": 4.7}, "ωB97M-V against r²SCAN+rVV10": {"on_each_member's_sign": {"agree": 3, "disagree": 0}, "on_each_pair's_order": {"agree": 3, "disagree": 0}, "mean_difference": -0.15, "mean_absolute_difference_as_percent_of_the_mean_size": 1.8, "mean_absolute_difference_in_changes_between_members_as_percent_of_their_mean_size": 9.1}, "RPBE against r²SCAN+rVV10": {"on_each_member's_sign": {"agree": 3, "disagree": 0}, "on_each_pair's_order": {"agree": 3, "disagree": 0}, "mean_difference": -2.84, "mean_absolute_difference_as_percent_of_the_mean_size": 34.8, "mean_absolute_difference_in_changes_between_members_as_percent_of_their_mean_size": 3.4}}}, {"quantity": "the energy to take up the last ligand from another reagent, in eV", "methods_and_checks": ["A model of a step in thermal atomic layer etching. Materials and reagents are varied systematically, so this pair needn't be a known or workable etch. Each value is the energy of its equation's right side less the left, so a large positive one is a very unfavourable step. What isn't in square brackets is a gas. Each gas is the one written molecule, though some would condense or form dimers, as those of Al and Ga do strongly. Plane-wave PAW DFT, with no zero-point terms. Learned potentials proposed the structures, r²SCAN+rVV10 converged them, and any other method is a single point on those. RPBE has no dispersion term, so can put a state that dispersion binds, as it does a large adsorbed molecule, far too high. This sort missed our check against the temperatures at which chlorosilanes and TiCl₄ begin to etch fluoride powders, which tests only an order. Over 17 cases, the energy of an atom's whole removal from one flat face in r²SCAN+rVV10 put 28 of 38 like pairs (74%) in the measured order, where the mark was 75% and chance gives 50%. Those cases rest on seven slabs, and no other ligand or sort of surface was tested. With two or more ligands on the atom, one search alone can miss a far lower form. "], "members": [{"member": "1", "note": "[surface] + Al(CH₃)₃ → [In with 1 CH₃] + AlF(CH₃)₂. By a learned potential, the surface with 1 CH₃ on its In atom and 1 F fewer is metastable by about 0.6 eV.", "r²SCAN+rVV10": -0.08, "HSE06-D3(BJ)": -0.19, "rev-vdW-DF2": -0.21, "RPBE": -0.03, "ωB97M-V": -0.13}, {"member": "2", "note": "[In with 1 CH₃] + Al(CH₃)₃ → [In with 2 CH₃] + AlF(CH₃)₂. With 2 CH₃, the In atom has moved 6.3 Å from its site, and is already partly removed. By a learned potential, the surface with 2 CH₃ on its In atom and 2 F fewer is metastable by about 3.6 eV.", "r²SCAN+rVV10": 1.22, "HSE06-D3(BJ)": 0.88, "rev-vdW-DF2": 0.69, "RPBE": 0.02, "ωB97M-V": 1.25}, {"member": "3", "note": "[In with 2 CH₃] + Al(CH₃)₃ → [In with 3 CH₃] + AlF(CH₃)₂. With 2 CH₃, the In atom has moved 6.3 Å from its site, and is already partly removed. With 3 CH₃, the In atom has moved 6.3 Å from its site, and is already partly removed. By a learned potential, the surface with 2 CH₃ on its In atom and 2 F fewer is metastable by about 3.6 eV.", "HSE06-D3(BJ)": 0.05, "ωB97M-V": 0.06}]}, {"quantity": "the energy of the whole removal from this site by that reagent, in eV", "methods_and_checks": ["A model of a step in thermal atomic layer etching. Materials and reagents are varied systematically, so this pair needn't be a known or workable etch. Each value is the energy of its equation's right side less the left, so a large positive one is a very unfavourable step. What isn't in square brackets is a gas. Each gas is the one written molecule, though some would condense or form dimers, as those of Al and Ga do strongly. Plane-wave PAW DFT, with no zero-point terms. Learned potentials proposed the structures, r²SCAN+rVV10 converged them, and any other method is a single point on those. RPBE has no dispersion term, so can put a state that dispersion binds, as it does a large adsorbed molecule, far too high. This sort missed our check against the temperatures at which chlorosilanes and TiCl₄ begin to etch fluoride powders, which tests only an order. Over 17 cases, the energy of an atom's whole removal from one flat face in r²SCAN+rVV10 put 28 of 38 like pairs (74%) in the measured order, where the mark was 75% and chance gives 50%. Those cases rest on seven slabs, and no other ligand or sort of surface was tested. With two or more ligands on the atom, one search alone can miss a far lower form. "], "members": [{"member": "1", "note": "[surface] + Al(CH₃)₃ → [vacancy] + InF₂(CH₃) + AlF(CH₃)₂.", "r²SCAN+rVV10": 4.9, "HSE06-D3(BJ)": 4.42, "rev-vdW-DF2": 3.77, "RPBE": 2.21, "ωB97M-V": 4.9}, {"member": "2", "note": "[surface] + 2 Al(CH₃)₃ → [vacancy] + InF(CH₃)₂ + 2 AlF(CH₃)₂.", "r²SCAN+rVV10": 3.67, "HSE06-D3(BJ)": 3.18, "rev-vdW-DF2": 2.54, "RPBE": 1.06, "ωB97M-V": 3.64}, {"member": "3", "note": "[surface] + 3 Al(CH₃)₃ → [vacancy] + In(CH₃)₃ + 3 AlF(CH₃)₂.", "r²SCAN+rVV10": 2.88, "HSE06-D3(BJ)": 2.35, "rev-vdW-DF2": 1.77, "ωB97M-V": 2.78}]}]}